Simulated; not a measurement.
{"formula": "Mg2RhGeSi", "space_group": "C2/m", "property": "electric field gradients and quadrupole couplings", "method": {"name": "r²SCAN", "program": "dft", "known_error": "In our tests on 74 crystals, 83 quadrupole couplings of various elements lay typically 10% from the measured ones, and within 25% four times in five, though small ones can be far off."}, "notes": ["The gradients are for atoms at rest. Vzz is the tensor's principal value of largest size. A coupling is the size of eQVzz/h, for the isotope's tabulated quadrupole moment Q (Stone, IAEA, INDC(NDS)-0833, 2021). A site's number counts its element's sites in the structure's order."], "caution": "Some of these results are doubtful; see the notes after them.", "structure": {"cell": {"a": 9.854, "b": 4.044, "c": 9.63, "beta": 117.32}, "sites": [["Mg", "4i", 0.0019, 0, 0.1743], ["Mg", "4i", 0.1899, 0, 0.6146], ["Rh", "4i", 0.2702, 0, 0.1305], ["Ge", "4i", 0.4782, 0, 0.618], ["Si", "4i", 0.3636, 0, 0.9419]], "relaxed_in": "r²SCAN", "starting_structure": "a calculated one from the Open Quantum Materials Database"}, "values": {"sites": {"Mg1": {"Vzz_1e21_V_per_m2": -0.74, "asymmetry": 0.38, "Vzz_axis": "along a (towards a neighbouring Rh)", "isotope": "25Mg", "quadrupole_coupling_size_MHz": 3.56, "highest_NQR_line_MHz": 1.04}, "Mg2": {"Vzz_1e21_V_per_m2": -0.39, "asymmetry": 0.88, "Vzz_axis": "at 16° to its shortest bond (to Si)", "isotope": "25Mg", "quadrupole_coupling_size_MHz": 1.88, "highest_NQR_line_MHz": 0.508}, "Rh": {"Vzz_1e21_V_per_m2": -6.89, "asymmetry": 0.27}, "Ge": {"Vzz_1e21_V_per_m2": -5.17, "asymmetry": 0.61, "isotope": "73Ge", "quadrupole_coupling_size_MHz": 24.5, "highest_NQR_line_MHz": 3.95}, "Si": {"Vzz_1e21_V_per_m2": 2.53, "asymmetry": 0.48}}}, "ground_state": {"method": "r²SCAN", "program": "dft", "energy_above_hull_meV_per_atom": 34, "magnetic_order": "none"}, "notes_on_the_results": {"notes": ["At Rh, Ge and Si, a coarser mesh of k-points may change the gradient by up to a quarter, or by 0.04 × 10²¹ V/m² where it is small.", "Where the asymmetry is near 1, Vzz's sign and axis say little."]}, "run_times": {"this_property": ["r²SCAN single point with electric field gradients, 2 runs (10 atoms): 15 s (1,200 k-points) and 28 s (2,400 k-points) on 16 vCPUs (AMD EPYC)."]}}